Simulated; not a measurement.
{"series": "On amorphous HfO₂ with 6.7 F per nm², one Hf atom takes 4 of an anionic ligand in exchange for the surface's halide", "what_changes": "the ligand", "about": "These values are gathered from the members' own records, and the series may have further members that aren't given here. A pair of members is compared in the methods that have both. The methods disagree on it if two put it in opposite orders, each by more than any stated margin, and it's otherwise too close to tell if one is within that margin. Signs are counted likewise. A percentage is null where the mean size is within the margin. Agreement between methods doesn't show that they're right.", "quantities": [{"quantity": "the energy to take up the last ligand from its acid, in eV", "methods_and_checks": ["A model of a step in thermal atomic layer etching. Materials and reagents are varied systematically, so this pair needn't be a known or workable etch. Each value is the energy of its equation's right side less the left, so a large positive one is a very unfavourable step. What isn't in square brackets is a gas. Each gas is the one written molecule, though some would condense or form dimers, as those of Al and Ga do strongly. Plane-wave PAW DFT, with no zero-point terms. Learned potentials proposed the structures, r²SCAN+rVV10 converged them, and any other method is a single point on those. RPBE has no dispersion term, so can put a state that dispersion binds, as it does a large adsorbed molecule, far too high. This sort missed our check against the temperatures at which chlorosilanes and TiCl₄ begin to etch fluoride powders, which tests only an order. Over 17 cases, the energy of an atom's whole removal from one flat face in r²SCAN+rVV10 put 28 of 38 like pairs (74%) in the measured order, where the mark was 75% and chance gives 50%. Those cases rest on seven slabs, and no other ligand or sort of surface was tested. With two or more ligands on the atom, one search alone can miss a far lower form. "], "members": [{"member": "Br", "note": "[Hf with 3 Br] + HBr → [Hf with 4 Br] + HF. It starts from a rebuilt surface, 0.21 eV below the prepared one in r²SCAN+rVV10, in which the Hf atom has 5 F and 1 O as neighbours. An O and an F beside that atom have traded sites. With 4 Br, 1 of the surface's own O has changed site. That state's energy includes this, on which the methods can differ much. By a learned potential, the surface with 4 Br on its Hf atom and 4 F fewer is metastable by about 0.5 eV. The whole face can rebuild to a lower form. Its own record lists a doubt.", "r²SCAN+rVV10": 0.51, "HSE06-D3(BJ)": 0.31, "rev-vdW-DF2": 0.56, "RPBE": 1.1, "ωB97M-V": 0.34}, {"member": "CH₃", "note": "No reliable value was found."}, {"member": "Cl", "note": "[Hf with 3 Cl] + HCl → [Hf with 4 Cl] + HF. It starts from a rebuilt surface, 0.21 eV below the prepared one in r²SCAN+rVV10, in which the Hf atom has 5 F and 1 O as neighbours. An O and an F beside that atom have traded sites. With 4 Cl, 1 of the surface's own O has changed site. That state's energy includes this, on which the methods can differ much. By a learned potential, the surface with 4 Cl on its Hf atom and 4 F fewer is metastable by about 0.4 eV. The whole face can rebuild to a lower form. Its own record lists a doubt.", "r²SCAN+rVV10": 0.52, "HSE06-D3(BJ)": 0.39, "rev-vdW-DF2": 0.54, "RPBE": 1.02, "ωB97M-V": 0.36}, {"member": "C₂H₅", "note": "[Hf with 3 C₂H₅] + C₂H₆ → [Hf with 4 C₂H₅] + HF. It starts from a rebuilt surface, 0.21 eV below the prepared one in r²SCAN+rVV10, in which the Hf atom has 5 F and 1 O as neighbours. An O and an F beside that atom have traded sites. With 3 C₂H₅, a ligand is mainly bonded to a neighbouring Hf atom. With 4 C₂H₅, a ligand is mainly bonded to a neighbouring Hf atom. By a learned potential, the surface with 3 C₂H₅ on its Hf atom and 3 F fewer is metastable by about 0.5 eV. The whole face can rebuild to a lower form. Its own record lists a doubt.", "r²SCAN+rVV10": 3.06, "HSE06-D3(BJ)": 2.84, "rev-vdW-DF2": 2.94, "RPBE": 3.36, "ωB97M-V": 2.96}, {"member": "H", "note": "[Hf with 3 H] + H₂ → [Hf with 4 H] + HF. It starts from a rebuilt surface, 0.21 eV below the prepared one in r²SCAN+rVV10, in which the Hf atom has 5 F and 1 O as neighbours. An O and an F beside that atom have traded sites. With 3 H, a form with a ligand on a neighbouring atom may lie lower. With 4 H, a form with a ligand on a neighbouring atom may lie lower. With 4 H, 1 H lies under the surface, and no way there was calculated. So that state's energy isn't that of binding on top. The whole face can rebuild to a lower form. Its own record lists a doubt.", "r²SCAN+rVV10": 2.16, "HSE06-D3(BJ)": 1.88, "rev-vdW-DF2": 2.04, "RPBE": 1.88, "ωB97M-V": 2.06}, {"member": "HCOO", "note": "[Hf with 3 HCOO] + HCOOH → [Hf with 4 HCOO] + HF. It starts from a rebuilt surface, 0.21 eV below the prepared one in r²SCAN+rVV10, in which the Hf atom has 5 F and 1 O as neighbours. An O and an F beside that atom have traded sites. With 3 HCOO, 1 of the surface's own O has changed site. That state's energy includes this, on which the methods can differ much. With 4 HCOO, 1 of the surface's own O has changed site. That state's energy includes this, on which the methods can differ much. By a learned potential, the surface with 4 HCOO on its Hf atom and 4 F fewer is metastable by about 0.3 eV. The whole face can rebuild to a lower form. Its own record lists a doubt.", "r²SCAN+rVV10": 0.12, "HSE06-D3(BJ)": 0.1, "rev-vdW-DF2": 0.16, "RPBE": 0.76, "ωB97M-V": 0.09}, {"member": "I", "note": "[Hf with 3 I] + HI → [Hf with 4 I] + HF. It starts from a rebuilt surface, 0.21 eV below the prepared one in r²SCAN+rVV10, in which the Hf atom has 5 F and 1 O as neighbours. An O and an F beside that atom have traded sites. With 4 I, 1 of the surface's own O has changed site. That state's energy includes this, on which the methods can differ much. By a learned potential, the surface with 4 I on its Hf atom and 4 F fewer is metastable by about 0.6 eV. The whole face can rebuild to a lower form. Its own record lists a doubt.", "r²SCAN+rVV10": 0.71, "HSE06-D3(BJ)": 0.37, "rev-vdW-DF2": 0.76, "RPBE": 1.37, "ωB97M-V": 0.5}, {"member": "NMe₂", "note": "[Hf with 3 NMe₂] + HNMe₂ → [Hf with 4 NMe₂] + HF. It starts from a rebuilt surface, 0.21 eV below the prepared one in r²SCAN+rVV10, in which the Hf atom has 5 F and 1 O as neighbours. An O and an F beside that atom have traded sites. With 4 NMe₂, 1 of the surface's own O has changed site. That state's energy includes this, on which the methods can differ much. NMe₂ is dimethylamide. By a learned potential, the surface with 4 NMe₂ on its Hf atom and 4 F fewer is metastable by about 0.8 eV. The whole face can rebuild to a lower form. Its own record lists a doubt.", "r²SCAN+rVV10": 2.49, "HSE06-D3(BJ)": 2.32, "rev-vdW-DF2": 2.21, "RPBE": 2.35, "ωB97M-V": 2.47}, {"member": "OCH₃", "note": "[Hf with 3 OCH₃] + CH₃OH → [Hf with 4 OCH₃] + HF. It starts from a rebuilt surface, 0.21 eV below the prepared one in r²SCAN+rVV10, in which the Hf atom has 5 F and 1 O as neighbours. An O and an F beside that atom have traded sites. The whole face can rebuild to a lower form. Its own record lists a doubt.", "r²SCAN+rVV10": 0.54, "HSE06-D3(BJ)": 0.47, "rev-vdW-DF2": 0.48, "RPBE": 0.66, "ωB97M-V": 0.5}, {"member": "acac", "note": "[Hf with 3 acac] + Hacac → [Hf with 4 acac] + HF. It starts from a rebuilt surface, 0.21 eV below the prepared one in r²SCAN+rVV10, in which the Hf atom has 5 F and 1 O as neighbours. An O and an F beside that atom have traded sites. With 3 acac, 1 of the surface's own O has changed site. That state's energy includes this, on which the methods can differ much. With 4 acac, 1 of the surface's own O has changed site. That state's energy includes this, on which the methods can differ much. acac is acetylacetonate. The whole face can rebuild to a lower form. Its own record lists a doubt.", "r²SCAN+rVV10": 0.75, "HSE06-D3(BJ)": 0.67, "rev-vdW-DF2": 0.88, "RPBE": 2.29, "ωB97M-V": 0.51}, {"member": "hfac", "note": "[Hf with 3 hfac] + Hhfac → [Hf with 4 hfac] + HF. It starts from a rebuilt surface, 0.21 eV below the prepared one in r²SCAN+rVV10, in which the Hf atom has 5 F and 1 O as neighbours. An O and an F beside that atom have traded sites. With 3 hfac, 1 of the surface's own O has changed site. That state's energy includes this, on which the methods can differ much. With 4 hfac, 2 of the surface's own O have changed site. That state's energy includes this, on which the methods can differ much. hfac is hexafluoroacetylacetonate. By a learned potential, the surface with 3 hfac on its Hf atom and 3 F fewer is metastable by about 0.7 eV. The whole face can rebuild to a lower form. Its own record lists a doubt.", "r²SCAN+rVV10": 0.86, "HSE06-D3(BJ)": 1.34, "rev-vdW-DF2": 1.26, "RPBE": 3.65, "ωB97M-V": 0.62}], "agreement": {"margin": 0.03, "all methods but RPBE": {"on_each_member's_sign": {"agree": 10, "disagree": 0}, "on_each_pair's_order": {"agree": 38, "disagree": 3, "too_close_to_tell": 4}}, "all methods": {"on_each_member's_sign": {"agree": 10, "disagree": 0}, "on_each_pair's_order": {"agree": 33, "disagree": 9, "too_close_to_tell": 3}}, "HSE06-D3(BJ) against r²SCAN+rVV10": {"on_each_member's_sign": {"agree": 10, "disagree": 0}, "on_each_pair's_order": {"agree": 40, "disagree": 1, "too_close_to_tell": 4}, "mean_difference": -0.103, "mean_absolute_difference_as_percent_of_the_mean_size": 17.0, "mean_absolute_difference_in_changes_between_members_as_percent_of_their_mean_size": 20.9}, "rev-vdW-DF2 against r²SCAN+rVV10": {"on_each_member's_sign": {"agree": 10, "disagree": 0}, "on_each_pair's_order": {"agree": 42, "disagree": 0, "too_close_to_tell": 3}, "mean_difference": 0.011, "mean_absolute_difference_as_percent_of_the_mean_size": 10.8, "mean_absolute_difference_in_changes_between_members_as_percent_of_their_mean_size": 18.3}, "ωB97M-V against r²SCAN+rVV10": {"on_each_member's_sign": {"agree": 10, "disagree": 0}, "on_each_pair's_order": {"agree": 39, "disagree": 0, "too_close_to_tell": 6}, "mean_difference": -0.131, "mean_absolute_difference_as_percent_of_the_mean_size": 11.2, "mean_absolute_difference_in_changes_between_members_as_percent_of_their_mean_size": 9.2}, "RPBE against r²SCAN+rVV10": {"on_each_member's_sign": {"agree": 10, "disagree": 0}, "on_each_pair's_order": {"agree": 37, "disagree": 5, "too_close_to_tell": 3}, "mean_difference": 0.672, "mean_absolute_difference_as_percent_of_the_mean_size": 64.5, "mean_absolute_difference_in_changes_between_members_as_percent_of_their_mean_size": 87.2}}}, {"quantity": "the energy for the atom to leave with its ligands, in eV", "methods_and_checks": ["A model of a step in thermal atomic layer etching. Materials and reagents are varied systematically, so this pair needn't be a known or workable etch. Each value is the energy of its equation's right side less the left, so a large positive one is a very unfavourable step. What isn't in square brackets is a gas. Each gas is the one written molecule, though some would condense or form dimers, as those of Al and Ga do strongly. Plane-wave PAW DFT, with no zero-point terms. Learned potentials proposed the structures, r²SCAN+rVV10 converged them, and any other method is a single point on those. RPBE has no dispersion term, so can put a state that dispersion binds, as it does a large adsorbed molecule, far too high. This sort missed our check against the temperatures at which chlorosilanes and TiCl₄ begin to etch fluoride powders, which tests only an order. Over 17 cases, the energy of an atom's whole removal from one flat face in r²SCAN+rVV10 put 28 of 38 like pairs (74%) in the measured order, where the mark was 75% and chance gives 50%. Those cases rest on seven slabs, and no other ligand or sort of surface was tested. With two or more ligands on the atom, one search alone can miss a far lower form. "], "members": [{"member": "Br", "note": "[Hf with 4 Br] → [vacancy] + HfBr₄. It starts from a rebuilt surface, 0.21 eV below the prepared one in r²SCAN+rVV10, in which the Hf atom has 5 F and 1 O as neighbours. An O and an F beside that atom have traded sites. With 4 Br, 1 of the surface's own O has changed site. That state's energy includes this, on which the methods can differ much. Around the vacancy, 1 of the surface's own O has changed site. That state's energy includes this, on which the methods can differ much. By a learned potential, the surface with 4 Br on its Hf atom and 4 F fewer is metastable by about 0.5 eV. The whole face can rebuild to a lower form. Its own record lists a doubt.", "r²SCAN+rVV10": 4.1, "HSE06-D3(BJ)": 4.31, "rev-vdW-DF2": 3.27, "RPBE": 0.96, "ωB97M-V": 4.48}, {"member": "CH₃", "note": "No reliable value was found."}, {"member": "Cl", "note": "[Hf with 4 Cl] → [vacancy] + HfCl₄. It starts from a rebuilt surface, 0.21 eV below the prepared one in r²SCAN+rVV10, in which the Hf atom has 5 F and 1 O as neighbours. An O and an F beside that atom have traded sites. With 4 Cl, 1 of the surface's own O has changed site. That state's energy includes this, on which the methods can differ much. Around the vacancy, 1 of the surface's own O has changed site. That state's energy includes this, on which the methods can differ much. By a learned potential, the surface with 4 Cl on its Hf atom and 4 F fewer is metastable by about 0.4 eV. The whole face can rebuild to a lower form. Its own record lists a doubt.", "r²SCAN+rVV10": 4.06, "HSE06-D3(BJ)": 4.11, "rev-vdW-DF2": 3.26, "RPBE": 1.02, "ωB97M-V": 4.39}, {"member": "C₂H₅", "note": "[Hf with 4 C₂H₅] → [vacancy] + Hf(C₂H₅)₄. It starts from a rebuilt surface, 0.21 eV below the prepared one in r²SCAN+rVV10, in which the Hf atom has 5 F and 1 O as neighbours. An O and an F beside that atom have traded sites. With 4 C₂H₅, a ligand is mainly bonded to a neighbouring Hf atom. Around the vacancy, 1 of the surface's own O has changed site. That state's energy includes this, on which the methods can differ much. By a learned potential, the surface with 4 C₂H₅ on its Hf atom and 4 F fewer is metastable by about 0.3 eV. The whole face can rebuild to a lower form. Its own record lists a doubt.", "r²SCAN+rVV10": 3.6, "HSE06-D3(BJ)": 3.61, "rev-vdW-DF2": 2.77, "RPBE": -0.16, "ωB97M-V": 3.9}, {"member": "H", "note": "[Hf with 4 H] → [vacancy] + HfH₄. It starts from a rebuilt surface, 0.21 eV below the prepared one in r²SCAN+rVV10, in which the Hf atom has 5 F and 1 O as neighbours. An O and an F beside that atom have traded sites. With 4 H, a form with a ligand on a neighbouring atom may lie lower. With 4 H, 1 H lies under the surface, and no way there was calculated. So that state's energy isn't that of binding on top. Around the vacancy, 1 of the surface's own O has changed site. That state's energy includes this, on which the methods can differ much. The whole face can rebuild to a lower form. Its own record lists a doubt.", "r²SCAN+rVV10": 5.51, "HSE06-D3(BJ)": 5.5, "rev-vdW-DF2": 4.89, "RPBE": 3.51, "ωB97M-V": 5.46}, {"member": "HCOO", "note": "[Hf with 4 HCOO] → [vacancy] + Hf(HCOO)₄. It starts from a rebuilt surface, 0.21 eV below the prepared one in r²SCAN+rVV10, in which the Hf atom has 5 F and 1 O as neighbours. An O and an F beside that atom have traded sites. With 4 HCOO, 1 of the surface's own O has changed site. That state's energy includes this, on which the methods can differ much. Around the vacancy, 1 of the surface's own O has changed site. That state's energy includes this, on which the methods can differ much. By a learned potential, the surface with 4 HCOO on its Hf atom and 4 F fewer is metastable by about 0.3 eV. The whole face can rebuild to a lower form. Its own record lists a doubt.", "r²SCAN+rVV10": 5.54, "HSE06-D3(BJ)": 5.38, "rev-vdW-DF2": 4.6, "RPBE": 1.69, "ωB97M-V": 5.74}, {"member": "I", "note": "[Hf with 4 I] → [vacancy] + HfI₄. It starts from a rebuilt surface, 0.21 eV below the prepared one in r²SCAN+rVV10, in which the Hf atom has 5 F and 1 O as neighbours. An O and an F beside that atom have traded sites. With 4 I, 1 of the surface's own O has changed site. That state's energy includes this, on which the methods can differ much. Around the vacancy, 1 of the surface's own O has changed site. That state's energy includes this, on which the methods can differ much. By a learned potential, the surface with 4 I on its Hf atom and 4 F fewer is metastable by about 0.6 eV. The whole face can rebuild to a lower form. Its own record lists a doubt.", "r²SCAN+rVV10": 4.05, "HSE06-D3(BJ)": 4.51, "rev-vdW-DF2": 3.23, "RPBE": 0.79, "ωB97M-V": 4.54}, {"member": "NMe₂", "note": "[Hf with 4 NMe₂] → [vacancy] + Hf(NMe₂)₄. It starts from a rebuilt surface, 0.21 eV below the prepared one in r²SCAN+rVV10, in which the Hf atom has 5 F and 1 O as neighbours. An O and an F beside that atom have traded sites. With 4 NMe₂, 1 of the surface's own O has changed site. That state's energy includes this, on which the methods can differ much. Around the vacancy, 1 of the surface's own O has changed site. That state's energy includes this, on which the methods can differ much. By a learned potential, the surface with 4 NMe₂ on its Hf atom and 4 F fewer is metastable by about 0.8 eV. The whole face can rebuild to a lower form. Its own record lists a doubt.", "r²SCAN+rVV10": 3.78, "HSE06-D3(BJ)": 3.76, "rev-vdW-DF2": 3.07, "RPBE": 0.32, "ωB97M-V": 4.07}, {"member": "OCH₃", "note": "[Hf with 4 OCH₃] → [vacancy] + Hf(OCH₃)₄. It starts from a rebuilt surface, 0.21 eV below the prepared one in r²SCAN+rVV10, in which the Hf atom has 5 F and 1 O as neighbours. An O and an F beside that atom have traded sites. Around the vacancy, 1 of the surface's own O has changed site. That state's energy includes this, on which the methods can differ much. The whole face can rebuild to a lower form. Its own record lists a doubt.", "r²SCAN+rVV10": 5.44, "HSE06-D3(BJ)": 5.22, "rev-vdW-DF2": 4.57, "RPBE": 2.03, "ωB97M-V": 5.67}, {"member": "acac", "note": "[Hf with 4 acac] → [vacancy] + Hf(acac)₄. It starts from a rebuilt surface, 0.21 eV below the prepared one in r²SCAN+rVV10, in which the Hf atom has 5 F and 1 O as neighbours. An O and an F beside that atom have traded sites. With 4 acac, 1 of the surface's own O has changed site. That state's energy includes this, on which the methods can differ much. Around the vacancy, 1 of the surface's own O has changed site. That state's energy includes this, on which the methods can differ much. The whole face can rebuild to a lower form. Its own record lists a doubt.", "r²SCAN+rVV10": 4.64, "HSE06-D3(BJ)": 4.85, "rev-vdW-DF2": 3.64, "RPBE": -0.81, "ωB97M-V": 5.09}, {"member": "hfac", "note": "[Hf with 4 hfac] → [vacancy] + Hf(hfac)₄. It starts from a rebuilt surface, 0.21 eV below the prepared one in r²SCAN+rVV10, in which the Hf atom has 5 F and 1 O as neighbours. An O and an F beside that atom have traded sites. With 4 hfac, 2 of the surface's own O have changed site. That state's energy includes this, on which the methods can differ much. Around the vacancy, 1 of the surface's own O has changed site. That state's energy includes this, on which the methods can differ much. By a learned potential, the surface with 4 hfac on its Hf atom and 4 F fewer is metastable by about 0.5 eV. The whole face can rebuild to a lower form. Its own record lists a doubt.", "r²SCAN+rVV10": 3.53, "HSE06-D3(BJ)": 2.68, "rev-vdW-DF2": 1.99, "RPBE": -3.55, "ωB97M-V": 3.85}], "agreement": {"margin": 0.03, "all methods but RPBE": {"on_each_member's_sign": {"agree": 10, "disagree": 0}, "on_each_pair's_order": {"agree": 39, "disagree": 3, "too_close_to_tell": 3}}, "all methods": {"on_each_member's_sign": {"agree": 7, "disagree": 3}, "on_each_pair's_order": {"agree": 34, "disagree": 11}}, "HSE06-D3(BJ) against r²SCAN+rVV10": {"on_each_member's_sign": {"agree": 10, "disagree": 0}, "on_each_pair's_order": {"agree": 42, "disagree": 1, "too_close_to_tell": 2}, "mean_difference": -0.032, "mean_absolute_difference_as_percent_of_the_mean_size": 5.0, "mean_absolute_difference_in_changes_between_members_as_percent_of_their_mean_size": 40.6}, "rev-vdW-DF2 against r²SCAN+rVV10": {"on_each_member's_sign": {"agree": 10, "disagree": 0}, "on_each_pair's_order": {"agree": 41, "disagree": 0, "too_close_to_tell": 4}, "mean_difference": -0.896, "mean_absolute_difference_as_percent_of_the_mean_size": 20.2, "mean_absolute_difference_in_changes_between_members_as_percent_of_their_mean_size": 26.8}, "ωB97M-V against r²SCAN+rVV10": {"on_each_member's_sign": {"agree": 10, "disagree": 0}, "on_each_pair's_order": {"agree": 41, "disagree": 2, "too_close_to_tell": 2}, "mean_difference": 0.294, "mean_absolute_difference_as_percent_of_the_mean_size": 6.9, "mean_absolute_difference_in_changes_between_members_as_percent_of_their_mean_size": 18.0}, "RPBE against r²SCAN+rVV10": {"on_each_member's_sign": {"agree": 7, "disagree": 3}, "on_each_pair's_order": {"agree": 36, "disagree": 7, "too_close_to_tell": 2}, "mean_difference": -3.85, "mean_absolute_difference_as_percent_of_the_mean_size": 86.9, "mean_absolute_difference_in_changes_between_members_as_percent_of_their_mean_size": 162.8}}}, {"quantity": "the energy of the whole removal from this site, in eV", "methods_and_checks": ["A model of a step in thermal atomic layer etching. Materials and reagents are varied systematically, so this pair needn't be a known or workable etch. Each value is the energy of its equation's right side less the left, so a large positive one is a very unfavourable step. What isn't in square brackets is a gas. Each gas is the one written molecule, though some would condense or form dimers, as those of Al and Ga do strongly. Plane-wave PAW DFT, with no zero-point terms. Learned potentials proposed the structures, r²SCAN+rVV10 converged them, and any other method is a single point on those. RPBE has no dispersion term, so can put a state that dispersion binds, as it does a large adsorbed molecule, far too high. This sort missed our check against the temperatures at which chlorosilanes and TiCl₄ begin to etch fluoride powders, which tests only an order. Over 17 cases, the energy of an atom's whole removal from one flat face in r²SCAN+rVV10 put 28 of 38 like pairs (74%) in the measured order, where the mark was 75% and chance gives 50%. Those cases rest on seven slabs, and no other ligand or sort of surface was tested. With two or more ligands on the atom, one search alone can miss a far lower form. "], "members": [{"member": "Br", "note": "[surface] + 4 HBr → [vacancy] + HfBr₄ + 4 HF. It starts from a rebuilt surface, 0.21 eV below the prepared one in r²SCAN+rVV10, in which the Hf atom has 5 F and 1 O as neighbours. An O and an F beside that atom have traded sites. Around the vacancy, 1 of the surface's own O has changed site. That state's energy includes this, on which the methods can differ much. The whole face can rebuild to a lower form. Its own record lists a doubt.", "r²SCAN+rVV10": 5.28, "HSE06-D3(BJ)": 4.68, "rev-vdW-DF2": 4.51, "RPBE": 2.9, "ωB97M-V": 5.43}, {"member": "CH₃", "note": "[surface] + 4 CH₄ → [vacancy] + Hf(CH₃)₄ + 4 HF. It starts from a rebuilt surface, 0.21 eV below the prepared one in r²SCAN+rVV10, in which the Hf atom has 5 F and 1 O as neighbours. An O and an F beside that atom have traded sites. Around the vacancy, 1 of the surface's own O has changed site. That state's energy includes this, on which the methods can differ much. The whole face can rebuild to a lower form. Its own record lists a doubt.", "r²SCAN+rVV10": 14.38, "HSE06-D3(BJ)": 13.61, "rev-vdW-DF2": 13.25, "RPBE": 11.53, "ωB97M-V": 14.24}, {"member": "Cl", "note": "[surface] + 4 HCl → [vacancy] + HfCl₄ + 4 HF. It starts from a rebuilt surface, 0.21 eV below the prepared one in r²SCAN+rVV10, in which the Hf atom has 5 F and 1 O as neighbours. An O and an F beside that atom have traded sites. Around the vacancy, 1 of the surface's own O has changed site. That state's energy includes this, on which the methods can differ much. The whole face can rebuild to a lower form. Its own record lists a doubt.", "r²SCAN+rVV10": 5.29, "HSE06-D3(BJ)": 4.76, "rev-vdW-DF2": 4.47, "RPBE": 2.87, "ωB97M-V": 5.42}, {"member": "C₂H₅", "note": "[surface] + 4 C₂H₆ → [vacancy] + Hf(C₂H₅)₄ + 4 HF. It starts from a rebuilt surface, 0.21 eV below the prepared one in r²SCAN+rVV10, in which the Hf atom has 5 F and 1 O as neighbours. An O and an F beside that atom have traded sites. Around the vacancy, 1 of the surface's own O has changed site. That state's energy includes this, on which the methods can differ much. The whole face can rebuild to a lower form. Its own record lists a doubt.", "r²SCAN+rVV10": 14.68, "HSE06-D3(BJ)": 13.95, "rev-vdW-DF2": 13.53, "RPBE": 12.11, "ωB97M-V": 14.61}, {"member": "H", "note": "[surface] + 4 H₂ → [vacancy] + HfH₄ + 4 HF. It starts from a rebuilt surface, 0.21 eV below the prepared one in r²SCAN+rVV10, in which the Hf atom has 5 F and 1 O as neighbours. An O and an F beside that atom have traded sites. Around the vacancy, 1 of the surface's own O has changed site. That state's energy includes this, on which the methods can differ much. The whole face can rebuild to a lower form. Its own record lists a doubt.", "r²SCAN+rVV10": 14.15, "HSE06-D3(BJ)": 13.08, "rev-vdW-DF2": 13.04, "RPBE": 10.9, "ωB97M-V": 13.67}, {"member": "HCOO", "note": "[surface] + 4 HCOOH → [vacancy] + Hf(HCOO)₄ + 4 HF. It starts from a rebuilt surface, 0.21 eV below the prepared one in r²SCAN+rVV10, in which the Hf atom has 5 F and 1 O as neighbours. An O and an F beside that atom have traded sites. Around the vacancy, 1 of the surface's own O has changed site. That state's energy includes this, on which the methods can differ much. The whole face can rebuild to a lower form. Its own record lists a doubt.", "r²SCAN+rVV10": 5.12, "HSE06-D3(BJ)": 5.0, "rev-vdW-DF2": 4.55, "RPBE": 3.68, "ωB97M-V": 5.14}, {"member": "I", "note": "[surface] + 4 HI → [vacancy] + HfI₄ + 4 HF. It starts from a rebuilt surface, 0.21 eV below the prepared one in r²SCAN+rVV10, in which the Hf atom has 5 F and 1 O as neighbours. An O and an F beside that atom have traded sites. Around the vacancy, 1 of the surface's own O has changed site. That state's energy includes this, on which the methods can differ much. The whole face can rebuild to a lower form. Its own record lists a doubt.", "r²SCAN+rVV10": 5.84, "HSE06-D3(BJ)": 5.09, "rev-vdW-DF2": 5.06, "RPBE": 3.45, "ωB97M-V": 6.03}, {"member": "NMe₂", "note": "[surface] + 4 HNMe₂ → [vacancy] + Hf(NMe₂)₄ + 4 HF. It starts from a rebuilt surface, 0.21 eV below the prepared one in r²SCAN+rVV10, in which the Hf atom has 5 F and 1 O as neighbours. An O and an F beside that atom have traded sites. Around the vacancy, 1 of the surface's own O has changed site. That state's energy includes this, on which the methods can differ much. The whole face can rebuild to a lower form. Its own record lists a doubt.", "r²SCAN+rVV10": 9.3, "HSE06-D3(BJ)": 8.77, "rev-vdW-DF2": 8.19, "RPBE": 7.18, "ωB97M-V": 9.38}, {"member": "OCH₃", "note": "[surface] + 4 CH₃OH → [vacancy] + Hf(OCH₃)₄ + 4 HF. It starts from a rebuilt surface, 0.21 eV below the prepared one in r²SCAN+rVV10, in which the Hf atom has 5 F and 1 O as neighbours. An O and an F beside that atom have traded sites. Around the vacancy, 1 of the surface's own O has changed site. That state's energy includes this, on which the methods can differ much. The whole face can rebuild to a lower form. Its own record lists a doubt.", "r²SCAN+rVV10": 6.41, "HSE06-D3(BJ)": 5.97, "rev-vdW-DF2": 5.41, "RPBE": 4.07, "ωB97M-V": 6.44}, {"member": "acac", "note": "[surface] + 4 Hacac → [vacancy] + Hf(acac)₄ + 4 HF. It starts from a rebuilt surface, 0.21 eV below the prepared one in r²SCAN+rVV10, in which the Hf atom has 5 F and 1 O as neighbours. An O and an F beside that atom have traded sites. Around the vacancy, 1 of the surface's own O has changed site. That state's energy includes this, on which the methods can differ much. The whole face can rebuild to a lower form. Its own record lists a doubt.", "r²SCAN+rVV10": 4.48, "HSE06-D3(BJ)": 4.33, "rev-vdW-DF2": 3.98, "RPBE": 3.86, "ωB97M-V": 4.22}, {"member": "hfac", "note": "[surface] + 4 Hhfac → [vacancy] + Hf(hfac)₄ + 4 HF. It starts from a rebuilt surface, 0.21 eV below the prepared one in r²SCAN+rVV10, in which the Hf atom has 5 F and 1 O as neighbours. An O and an F beside that atom have traded sites. Around the vacancy, 1 of the surface's own O has changed site. That state's energy includes this, on which the methods can differ much. The whole face can rebuild to a lower form. Its own record lists a doubt.", "r²SCAN+rVV10": 3.8, "HSE06-D3(BJ)": 3.74, "rev-vdW-DF2": 3.34, "RPBE": 3.28, "ωB97M-V": 3.69}], "agreement": {"margin": 0.03, "all methods but RPBE": {"on_each_member's_sign": {"agree": 11, "disagree": 0}, "on_each_pair's_order": {"agree": 52, "disagree": 3}}, "all methods": {"on_each_member's_sign": {"agree": 11, "disagree": 0}, "on_each_pair's_order": {"agree": 45, "disagree": 10}}, "HSE06-D3(BJ) against r²SCAN+rVV10": {"on_each_member's_sign": {"agree": 11, "disagree": 0}, "on_each_pair's_order": {"agree": 52, "disagree": 2, "too_close_to_tell": 1}, "mean_difference": -0.523, "mean_absolute_difference_as_percent_of_the_mean_size": 6.5, "mean_absolute_difference_in_changes_between_members_as_percent_of_their_mean_size": 7.8}, "rev-vdW-DF2 against r²SCAN+rVV10": {"on_each_member's_sign": {"agree": 11, "disagree": 0}, "on_each_pair's_order": {"agree": 52, "disagree": 2, "too_close_to_tell": 1}, "mean_difference": -0.855, "mean_absolute_difference_as_percent_of_the_mean_size": 10.6, "mean_absolute_difference_in_changes_between_members_as_percent_of_their_mean_size": 6.5}, "ωB97M-V against r²SCAN+rVV10": {"on_each_member's_sign": {"agree": 11, "disagree": 0}, "on_each_pair's_order": {"agree": 54, "disagree": 0, "too_close_to_tell": 1}, "mean_difference": -0.0418, "mean_absolute_difference_as_percent_of_the_mean_size": 1.9, "mean_absolute_difference_in_changes_between_members_as_percent_of_their_mean_size": 4.8}, "RPBE against r²SCAN+rVV10": {"on_each_member's_sign": {"agree": 11, "disagree": 0}, "on_each_pair's_order": {"agree": 45, "disagree": 9, "too_close_to_tell": 1}, "mean_difference": -2.08, "mean_absolute_difference_as_percent_of_the_mean_size": 25.8, "mean_absolute_difference_in_changes_between_members_as_percent_of_their_mean_size": 20.4}}}]}